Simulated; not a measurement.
{"subject": "ZnO with Ta on 6.25% of the Zn sites (2.6×10²¹ cm⁻³)", "series": ["Dopants on 6.25% of the Zn sites of ZnO (2.6×10²¹ cm⁻³)", "Ta on Zn in ZnO"], "host": {"name": "ZnO", "space_group": "P6_3mc", "conventional_vectors_ang": {"a": [3.235, 0.0, 0.0], "b": [-1.618, 2.802, 0.0], "c": [0.0, 0.0, 5.212]}, "about": "Its lattice was relaxed beforehand in our DFT code, with r²SCAN.", "conduction_edge_at": "Γ", "valence_edge_at": "Γ"}, "cell": {"about": "One neutral dopant in a periodic cell with the undoped lattice, so the dopants form an ordered array, all of them substitutional, with no pairs, clusters or compensating defects. It doesn't show whether so much can be dissolved, or how much of it would be active in a real sample. In particular, one neutral dopant can't form a negative DX centre by taking another's electron.", "formula": "Zn15O16Ta", "nearest_dopants_apart_ang": 6.5, "vectors_ang": [[6.471, 0.0, 0.0], [3.235, 5.604, 0.0], [0.0, 0.0, 10.423]]}, "structure": {"method": "r²SCAN in VASP 6.6.1 (our patched build), on a k-mesh of 4×4×4, shifted off Γ, with our own optimiser. PBEsol first relaxed 7 starts with no symmetry in a cell of 72 atoms: the dopant on its site, with its neighbours moved out or in, with a bond broken in either of two ways, and shaken. r²SCAN then relaxed the lowest few there, each with the symmetry that it nearly had, and the best once more with no symmetry and a bond stretched. That search was repeated in a cell of 32 atoms, where free electrons cost more, and its best form, if new, was tried too. The lowest, and up to five others that might be lower at this concentration, were then relaxed in this cell. A form with less symmetry is taken only if it's lower by about 0.03 eV. In r²SCAN, a dopant whose valence differs from the replaced atom's began with a moment, and unless one is given lost it, or was lower without it. A hybrid's own relaxation, which wasn't run, might trap a carrier that this leaves free.", "known_error": "The search can miss a lower form for a dopant with two or more spare electrons. ", "site": "Zn site, beside 4 O", "point_group": "1", "keeps_the_site's_symmetry": false, "dopant's_move_ang": 0.22, "bonds_ang": ["O 1.885", "O 1.885", "O 1.921", "O 1.969", "O 2.018"], "the_replaced_atom's_bonds_ang": ["O 1.971", "O 1.971", "O 1.971", "O 1.978"], "atoms_near_the_dopant_ang": ["Ta 0.000 0.000 0.000", "O -1.679 -0.850 -0.099", "O -0.048 1.869 -0.237", "O 0.170 -0.325 -1.886", "O 1.733 -0.932 -0.088", "O 0.034 -0.023 2.018", "Zn 1.918 -1.112 -2.308", "Zn -1.616 -2.781 0.219", "Zn 1.520 -2.833 0.321"], "other_forms": [{"energy_over_it_eV": 0.11, "site": "Zn site, beside 4 O", "point_group": "3m", "keeps_the_site's_symmetry": true, "dopant's_move_ang": 0.12, "bonds_ang": ["O 1.892", "O 1.892", "O 1.892", "O 1.945", "O 2.011"]}, {"energy_over_it_eV": 0.68, "site": "Zn site, beside 4 O", "point_group": "m", "keeps_the_site's_symmetry": false, "dopant's_move_ang": 0.39, "bonds_ang": ["O 1.922", "O 1.922", "O 2.021", "O 2.031"], "moment_bohr_magnetons": 1.24}], "notes": ["Here the host is distorted throughout the cell, which changes its bands too.", "Another site or form lies close, and the other methods might prefer it."]}, "lattice_strain": {"method": "r²SCAN in VASP 6.6.1 (our patched build): the doped cell's stress, less the undoped cell's and corrected for the plane waves' cutoff and the forces left on its atoms, over the host's stiffness. This is the strain that would free the cell, to first order, averaged over the dopant's orientations. It includes the free carriers' own effect. The bands below are at the undoped lattice, and the gap's further change is the undoped host's under this strain, in r²SCAN.", "known_error": "Against measured lattices, for 17 dopants in Si, Ge, diamond, GaAs, GaSb and two oxides, the median error in the strain over the dopants' density was 0.25 Å³, or 9%, with every sign right, which passed our check. In those oxides, Nb's in SrTiO₃ was 1% too large, and Sn's in In₂O₃ 37% too small. It has no layered host.", "mean_linear_strain_percent": 1.278, "by_axis_percent": {"across c": 0.151, "along c": 3.53}, "linear_strain_over_the_dopants'_density_ang3": 4.83, "gap's_further_change_eV": -0.099}, "bands": {"method": "Each method is a self-consistent run in VASP 6.6.1 (our patched build) on the structure above, with a Gaussian smearing of 0.08 eV and no spin–orbit coupling. Our own script unfolds its orbitals by projecting them on the host's Bloch states. A doped cell's band edge is where most of the weight of the host's edge state has gone, so the dopant's own states may lie in the gap beyond it. Where the dopant splits degenerate states, an edge or valley is the mean of those that fold onto one k-point of the cell. Changes are from the same cell with no dopant, and an edge's own shift is against the mean potential at the cores of the host's atoms beyond the dopant's neighbours. A share on an atom is that of the weight within all the atoms' spheres. Carriers count as free where over half of their orbital (or 35%, if that gives a whole number of them) lies on the host's few states nearest the edge, or nearly all on its nearest dozen, and the edge itself holds some. Two filled orbitals that share one such state evenly count as one. The plane waves reach 430 eV, with the PAW files O_GW, Ta_pv and Zn_GW. Levels are from the doped cell's valence edge, and their ranges are over the k-points that were run. The dopant's own are the states with over a quarter of their weight on it, within the energies that were looked at. For these levels, an edge that isn't well defined is taken as the undoped cell's, aligned by the potential at the cores, or, in a cell with no free carriers or partly filled band, as its lowest empty level, if that is higher.", "known_error": "Which of a dopant's carriers are bound, and its own levels, weren't checked against measurements, and one dopant in a cell can't be a mixture of charge states. Mo on 6.25% of In₂O₃'s In sites has no free electrons here in HSE06, though measured Mo-doped films have 2 to 5×10²⁰ cm⁻³. In our tests on F in ZnO and Al in Si, a cutoff of 620 eV with finer grids moved the meta-GGAs' change of gap, Fermi level and mass by at most 1%. For Al in 54 atoms of Si, a finer k-mesh moved HSE06's by 3%, 1% and under 1%. The array's shape matters. For 147 dopants in two shapes of cell, scaled to one concentration, r²SCAN's change of gap differed by a median of 0.012 eV (28% of it), and for one in ten by over 0.04 eV, or more than its own size.", "HSE06, a screened hybrid": {"k_mesh": "3×3×3, through Γ", "spin": "It was run without spin.", "outcome": "The dopant mixes so strongly with the host's conduction band that its electrons are neither clearly free nor clearly bound, so they are given no number, Fermi level or mass.", "undoped_gap_eV": 2.514, "conduction_edge": {"note": "It isn't well defined, since the dopant spreads its weight over levels that lie well apart.", "split_between": [{"shift_eV": -1.244, "weight_percent": 54}, {"shift_eV": 0.893, "weight_percent": 31}]}, "valence_edge": {"shift_eV": -0.053, "weight_kept_percent": 52, "on_the_dopant_percent": 0.1, "split_between": [{"shift_eV": -0.613, "weight_percent": 7}, {"shift_eV": -0.053, "weight_percent": 52}]}, "conduction_band_at_the_level_that_one_electron_for_each_dopant_would_reach": {"slope_over_the_undoped_band's": 0.86, "with_only_the_seven_nearest_put_down_to_the_array": 0.82, "with_the_array's_own_slowing": 0.62, "weight_kept_percent": 53, "on_the_dopant_percent": 16.0, "mostly_in_its_shell": "d", "on_the_replaced_atom_when_undoped_percent": 2.7}, "impurity_bands_in_the_gap": [{"range_at_its_few_k_points_eV": [1.32, 2.47], "on_the_dopant_percent": 4, "on_its_neighbours_percent": 2, "can_hold_electrons": 2}], "dopant's_own_levels": [{"shell": "d", "lies": "in the conduction band", "mean_eV": 5.6, "range_eV": [4.64, 6.62], "filled_percent": 0, "on_the_dopant_percent": 50}], "energies_looked_at_eV": [-1.2, 6.1], "notes": ["Its k-mesh is too coarse to give a wide band's mean level or filling, and may part one such band into several entries."]}, "r²SCAN, a meta-GGA": {"k_mesh": "6×6×6, shifted off Γ", "spin": "It was run without spin.", "outcome": "The dopant mixes so strongly with the host's conduction band that its electrons are neither clearly free nor clearly bound, so they are given no number, Fermi level or mass.", "undoped_gap_eV": 1.232, "conduction_edge": {"note": "It isn't well defined, since the dopant spreads its weight over levels that lie well apart.", "split_between": [{"shift_eV": -0.615, "weight_percent": 60}, {"shift_eV": 1.254, "weight_percent": 25}]}, "valence_edge": {"shift_eV": -0.047, "weight_kept_percent": 53, "on_the_dopant_percent": 0.1, "split_between": [{"shift_eV": -0.568, "weight_percent": 7}, {"shift_eV": -0.047, "weight_percent": 52}]}, "dopant's_own_levels": [{"shell": "d", "lies": "in the conduction band", "mean_eV": 4.37, "range_eV": [3.37, 5.38], "filled_percent": 0, "on_the_dopant_percent": 50}], "energies_looked_at_eV": [-1.1, 4.8]}, "TASK, a meta-GGA made for band gaps": {"k_mesh": "6×6×6, shifted off Γ", "spin": "It was run without spin.", "outcome": "The dopant mixes so strongly with the host's conduction band that its electrons are neither clearly free nor clearly bound, so they are given no number, Fermi level or mass.", "undoped_gap_eV": 2.068, "conduction_edge": {"note": "It isn't well defined, since the dopant spreads its weight over levels that lie well apart.", "split_between": [{"shift_eV": -1.075, "weight_percent": 48}, {"shift_eV": 0.977, "weight_percent": 35}]}, "valence_edge": {"shift_eV": -0.031, "weight_kept_percent": 52, "on_the_dopant_percent": 0.1, "split_between": [{"shift_eV": -0.595, "weight_percent": 7}, {"shift_eV": -0.031, "weight_percent": 52}]}, "impurity_bands_in_the_gap": [{"mean_eV": 1.75, "range_eV": [1.02, 2.0], "filled_percent": 100, "on_the_dopant_percent": 4, "on_its_neighbours_percent": 2, "can_hold_electrons": 2}], "dopant's_own_levels": [{"shell": "d", "lies": "in the conduction band", "mean_eV": 4.89, "range_eV": [4.0, 5.99], "filled_percent": 0, "on_the_dopant_percent": 55}], "energies_looked_at_eV": [-1.2, 5.6]}, "LAK, a meta-GGA made for gaps and bonding": {"k_mesh": "6×6×6, shifted off Γ", "spin": "It was run without spin.", "outcome": "The dopant mixes so strongly with the host's conduction band that its electrons are neither clearly free nor clearly bound, so they are given no number, Fermi level or mass.", "undoped_gap_eV": 1.464, "conduction_edge": {"note": "It isn't well defined, since the dopant spreads its weight over levels that lie well apart.", "split_between": [{"shift_eV": -0.698, "weight_percent": 57}, {"shift_eV": 1.189, "weight_percent": 28}]}, "valence_edge": {"shift_eV": -0.047, "weight_kept_percent": 52, "on_the_dopant_percent": 0.1}, "conduction_band_at_the_level_that_one_electron_for_each_dopant_would_reach": {"slope_over_the_undoped_band's": 0.8, "with_only_the_seven_nearest_put_down_to_the_array": 0.76, "with_the_array's_own_slowing": 0.56, "weight_kept_percent": 52, "on_the_dopant_percent": 18.0, "mostly_in_its_shell": "d", "on_the_replaced_atom_when_undoped_percent": 2.7}, "dopant's_own_levels": [{"shell": "d", "lies": "in the conduction band", "mean_eV": 4.55, "range_eV": [3.58, 5.52], "filled_percent": 0, "on_the_dopant_percent": 51}], "energies_looked_at_eV": [-1.1, 5.0]}}, "run_times": ["PBEsol relaxation of a doped cell in VASP, 8 runs (72 atoms): 433 to 2,161 s each on 16 vCPUs (AMD EPYC).", "r²SCAN relaxation of a doped cell in VASP, 17 runs (32 to 72 atoms): 320 to 4,220 s each on 32 vCPUs (AMD EPYC, Intel Xeon).", "PBEsol relaxation of a doped cell in VASP, 8 runs (32 atoms): 63 to 728 s each on 8 vCPUs (AMD EPYC, Intel Xeon).", "r²SCAN relaxation of a doped cell in VASP, 5 runs (32 atoms): 827 to 2,776 s each on 16 vCPUs (AMD EPYC, Intel Xeon).", "r²SCAN bands of the doped cell in VASP (32 atoms): 1,203 s on 32 vCPUs (AMD EPYC).", "r²SCAN stress of the doped cell in VASP (32 atoms): 1,575 s on 32 vCPUs (AMD EPYC).", "r²SCAN stress of the undoped cell in VASP (32 atoms): 1,227 s on 16 vCPUs (AMD EPYC).", "r²SCAN bands of the undoped cell in VASP (32 atoms): 494 s on 16 vCPUs (AMD EPYC).", "r²SCAN bands of the undoped cell with carriers in a uniform background in VASP (32 atoms): 445 s on 16 vCPUs (AMD EPYC).", "TASK bands of the doped cell in VASP (32 atoms): 1,668 s on 32 vCPUs (AMD EPYC).", "TASK bands of the undoped cell in VASP (32 atoms): 482 s on 16 vCPUs (AMD EPYC).", "TASK bands of the undoped cell with carriers in a uniform background in VASP (32 atoms): 405 s on 16 vCPUs (Intel Xeon).", "LAK bands of the doped cell in VASP (32 atoms): 1,171 s on 32 vCPUs (AMD EPYC).", "LAK bands of the undoped cell in VASP (32 atoms): 256 s on 16 vCPUs (AMD EPYC).", "LAK bands of the undoped cell with carriers in a uniform background in VASP (32 atoms): 278 s on 16 vCPUs (AMD EPYC).", "HSE06 bands of the doped cell in VASP (32 atoms): 4,096 s on 32 vCPUs (Intel Xeon).", "HSE06 bands of the undoped cell in VASP (32 atoms): 2,194 s on 32 vCPUs (Intel Xeon).", "HSE06 bands of the undoped cell with carriers in a uniform background in VASP (32 atoms): 1,983 s on 32 vCPUs (AMD EPYC)."]}